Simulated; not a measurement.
{"formula": "YAu2", "space_group": "I4/mmm", "property": "relaxed structure and ground state", "method": {"name": "optB86b-vdW", "program": "VASP 6.6.1", "in_general": "The crystal is relaxed with density functional theory in VASP, a plane-wave PAW code, using optB86b-vdW, a nonlocal van der Waals functional, with spin. DFT starts from a learned potential's guess (PET-MAD or PET-OMat) where that lies near the starting structure, and from the starting structure too where the guess goes far. A few collinear magnetic orders are tried wherever a moment survives, and the relaxation keeps the starting symmetry unless such an order lowers it. All this is at 0 K, for perfectly ordered crystals, without zero-point energy, spin–orbit coupling or a Hubbard U. VASP gives the energies, forces and stresses, and our own optimiser moves the atoms and the cell, with the stress corrected for the finite cutoff."}, "structure": {"cell": {"a": 3.711, "c": 8.999}, "sites": [["Y", "2a", 0, 0, 0], ["Au", "4e", 0, 0, 0.3346]], "relaxed_in": "optB86b-vdW", "starting_structure": "a calculated one from the Materials Project", "before_relaxation": {"space_group": "I4/mmm", "cell": {"a": 3.723, "c": 9.031}, "sites": [["Y", "2a", 0, 0, 0], ["Au", "4e", 0, 0, 0.3349]]}}, "values": {"volume_Å3_per_atom": 20.66, "density_g_per_cm3": 12.94, "formation_energy_eV_per_atom": -0.911, "band_gap_eV": 0.0, "magnetic_order": "none"}, "notes_on_the_results": {"notes": ["Relaxed YAu₂: space group I4/mmm, 3 atoms in the primitive cell, 20.66 Å³ per atom, 12.94 g/cm³", "Neighbours: Y has 10 Au (2 at 3.01 and 8 at 3.02 Å). Au has 5 Au (1 at 2.98 and 4 at 3.03 Å) and 5 Y (1 at 3.01 and 4 at 3.02 Å). The shortest Y–Y distance is 3.71 Å.", "Formation energy: −0.911 eV per atom, from hcp Y (space group P6_3/mmc) and fcc Au (space group Fm-3m).", "Magnetism: no moments. No lower state came from starting with parallel spins.", "Band gap (optB86b-vdW): none, so it is a metal. The density of states at the Fermi level, averaged over about 0.1 eV, is 0.38 per eV per atom."]}, "run_times": {"this_calculation": ["VASP, optB86b-vdW single point, 3 runs (3 atoms, light settings): from 20 s (400 k-points) to 51 s (400 k-points, spin-polarised) on 16 vCPUs (AMD EPYC), summing to 1.7 min.", "The learned potential PET-OMat, finite-difference Hessian to precondition DFT's relaxation, 2 runs (3 atoms): 8 to 9 s each on 4 vCPUs (AMD EPYC).", "VASP, optB86b-vdW relaxation, 2 runs (3 atoms, 3 steps): 87 s (288 k-points) and 2.9 min (1,728 k-points) on 16 vCPUs (AMD EPYC).", "VASP, optB86b-vdW single point with band energies (3 atoms, 864 k-points, bands at 153 k-points): 52 s on 16 vCPUs (AMD EPYC).", "Together these used 1.9 vCPU-hours."]}}